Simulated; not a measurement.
{"formula": "Sr2GaNbO6", "space_group": "I4/m", "property": "Seebeck coefficient against doping and temperature", "of": {"carriers": "electrons"}, "method": {"name": "Boltzmann equation at a constant relaxation time, on r²SCAN's bands with spin–orbit coupling", "program": "The DFT code and BoltzTraP2 26.3.1"}, "notes": ["BoltzTraP2 interpolated the bands from 197 k-points that symmetry leaves distinct, and misses further points near the edges by about 1 meV.", "Each mass is that of one parabolic band with as many electrons and the same conductivity or Seebeck coefficient.", "The values without an axis are for grains of all orientations side by side.", "While one sign of carrier conducts, the coefficient depends on how the relaxation time changes with energy, and not on its length. The second set of values has scattering in proportion to the density of states, which in doped crystals missed measurements by more, nearly always falling short, and sometimes had the wrong sign.", "Doping only moves the Fermi level in the static crystal's bands, which is crude at 10²¹ per cm³. Phonon drag and polarons are left out, and whether the crystal can be so doped or so heated isn't calculated.", "The remaining notes are on the crystal's structure and ground state.", "In a wide-gap oxide of Ti, V, Nb, Ta, Mo or W, the gap in r²SCAN is typically 0 to 15% below the measured edge of absorption, by our tests."], "caution": "Some of these results are doubtful; see the notes after them.", "structure": {"cell": {"a": 5.562, "c": 7.929}, "sites": [["Sr", "4d", 0, 0.5, 0.25], ["Ga", "2a", 0, 0, 0], ["Nb", "2b", 0, 0, 0.5], ["O", "4e", 0, 0, 0.2501], ["O", "8h", 0.2218, 0.2779, 0]], "relaxed_in": "r²SCAN", "starting_structure": "a calculated one from the Materials Cloud three-dimensional crystals database, as copied in the data set Massive Atomic Diversity"}, "values": {"net_doping_per_cm3": [1e+18, 1e+19, 1e+20, 1e+21], "seebeck_coefficient_microvolt_per_K": {"300 K": [-697, -500, -308, -142], "600 K": [-798, -600, -402, -212], "900 K": [-841, -643, -444, -248]}, "seebeck_coefficient_with_scattering_by_density_of_states_microvolt_per_K": {"300 K": [-576, -379, -199, -82], "600 K": [-715, -517, -322, -150], "900 K": [-780, -582, -385, -196]}, "seebeck_coefficient_by_axis_microvolt_per_K": {"a": {"300 K": [-712, -514, -322, -154], "600 K": [-810, -612, -414, -222], "900 K": [-849, -651, -452, -255]}, "c": {"300 K": [-683, -486, -294, -129], "600 K": [-783, -585, -388, -198], "900 K": [-830, -632, -434, -239]}}, "conductivity_over_relaxation_time_1e18_per_ohm_m_s": {"300 K": [0.013, 0.13, 1.3, 12], "600 K": [0.011, 0.11, 1.1, 11], "900 K": [0.0095, 0.095, 0.95, 9.1]}, "conductivity_over_relaxation_time_by_axis_1e18_per_ohm_m_s": {"a": {"300 K": [0.0099, 0.099, 0.99, 9.9], "600 K": [0.0094, 0.094, 0.93, 9.2], "900 K": [0.0082, 0.082, 0.82, 8.0]}, "c": {"300 K": [0.021, 0.21, 2.0, 17], "600 K": [0.015, 0.15, 1.5, 14], "900 K": [0.012, 0.12, 1.2, 11]}}, "fermi_level_above_the_conduction_band_bottom_eV": {"300 K": [-0.13, -0.07, -0.01, 0.08], "600 K": [-0.34, -0.22, -0.1, 0.04], "900 K": [-0.57, -0.39, -0.21, -0.02]}, "conductivity_mass_in_electron_masses": {"300 K": [2.1, 2.1, 2.1, 2.3], "600 K": [2.5, 2.5, 2.5, 2.6], "900 K": [3.0, 3.0, 3.0, 3.1]}, "seebeck_mass_in_electron_masses": {"300 K": [4.8, 4.9, 5.1, 5.7], "600 K": [5.3, 5.3, 5.3, 5.3], "900 K": [4.9, 4.9, 4.9, 4.8]}, "highest_power_factor_over_relaxation_time_1e10_W_per_m_K2_s": {"300 K": 25, "600 K": 48, "900 K": 56}, "doping_at_that_power_factor_per_cm3": {"300 K": 1e+21, "600 K": 1e+21, "900 K": 1e+21}, "seebeck_coefficient_at_that_power_factor_microvolt_per_K": {"300 K": -142, "600 K": -212, "900 K": -248}, "gap_of_these_bands_eV": 3.86}, "ground_state": {"method": "r²SCAN", "program": "dft", "energy_above_hull_meV_per_atom": 0, "magnetic_order": "none"}, "notes_on_the_results": {"notes": ["The bands have a gap of 3.86 eV, against a gap of 3.90 eV without spin–orbit coupling.", "Within 0.3 eV of their bottom, the conduction bands have minima at Γ (one valley), at Γ (one valley, 0.04 eV higher) and at Γ (one valley, 0.14 eV higher).", "The highest power factor is sought among the dopings of 10¹⁷ to 10²¹ per cm³ that give the coefficient the carriers' own sign, and leave the Fermi level within 0.5 eV of the gap. At 300, 600 and 900 K it is still rising at one of those limits."], "on_the_method": {"known_error": "In our only tests with gaps over 1 eV in r²SCAN, on three oxides and TiCoSb, whose gaps reach 2.2 eV, it fell short of all 14 measured coefficients, typically by a third."}}, "run_times": {"this_property": ["r²SCAN+SOC single point with band energies, 2 runs (10 atoms, 4×4×4 k-mesh): 10 s (bands at 48 k-points) and 18 s (bands at 169 k-points) on 16 vCPUs (AMD EPYC).", "BoltzTraP2, band interpolation and Boltzmann transport (10 atoms, 12 bands, 197 irreducible k-points): 11 s on 4 vCPUs (AMD EPYC).", "BoltzTraP2, band interpolation and search for valleys (10 atoms, 12 bands, 197 irreducible k-points): 4 s on 4 vCPUs (AMD EPYC).", "Together these used 8.5 vCPU-minutes."]}}